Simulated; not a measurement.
{"formula": "K2TeO3", "space_group": "P-3", "property": "point defect", "of": {"defect": "Nd on Te's site"}, "method": {"name": "HSE06 supercell at one k-point, with the atoms held where r²SCAN left them after a search in PBEsol, and corrected for its size, with the 4f electrons of Nd held in the core, as many as Nd³⁺ has", "program": "VASP 6.6.1, with our DFT code for the band gap and the permittivities, and pydefect 0.10.1 for the correction", "known_error": "This sort of defect wasn't checked systematically, but donors' levels deeper than 0.1 eV were 0.3 eV from measured ones on average, and anion vacancies' 0.5 eV; any level at which the 4f shell of Nd gains or loses an electron is missing, and so is any charge that needs one; it binds localised holes less deeply than our study in r²SCAN, by up to 2 eV in the widest gaps."}, "notes": ["Charges from +3 to −1 were calculated, in a supercell of 72 atoms whose images lie 10.9 Å apart. There, at one mean-value k-point, away from Γ, VASP relaxed 17 defect structures with PBEsol, and then, with r²SCAN, the best at each charge that the defect held. A relaxation stops, often at its first step in the second functional, once it is predicted to gain under 4 meV more in the first or 8 meV in the second, and that gain is counted. One that runs out of steps may have up to 50 meV left. The size correction (after Kumagai and Oba) uses a static permittivity of 5.6 to 7.1 by axis.", "VASP then ran HSE06 on three of the defect's structures and on the perfect cell, with the atoms held. Those are the states that were stable in r²SCAN or might become so, and the hybrid hasn't tested any other charge. The valence-band top is the perfect cell's highest level, moved by r²SCAN's step from its k-point to the true top, and the gap of 4.8 eV is HSE06's by our DFT code. These values leave out spin–orbit coupling, which hardly changes the ground state's gap.", "The 4f electrons of Nd are held in the core, so any band edge, level or trapping that they would bring is left out.", "This Nd has no valence electron left to give once the defect's charge is −1, so at +1 the further holes are on the host's atoms. Only the nearest neighbours are listed, so longer bonds may be left out.", "The remaining notes are on the crystal's structure and ground state.", "The gap in r²SCAN is typically 20 to 30% too narrow, by our tests."], "caution": "Some of these results are doubtful; see the notes after them.", "values": {"host_band_gap_eV": 4.76, "stable_charges": [1, 0, -1], "transition_levels": [{"charges": "+1/0", "above_valence_band_eV": 2.21, "below_conduction_band_eV": 2.55}, {"charges": "0/-1", "above_valence_band_eV": 2.64, "below_conduction_band_eV": 2.12}]}, "structure": {"cell": {"a": 6.293, "c": 7.045}, "sites": [["K", "1a", 0, 0, 0], ["K", "1b", 0, 0, 0.5], ["K", "2d", "1/3", "2/3", 0.1211], ["Te", "2d", "1/3", "2/3", 0.6419], ["O", "6g", 0.1058, 0.3792, 0.7635]], "relaxed_in": "r²SCAN", "starting_structure": "a measured one from the Crystallography Open Database"}, "ground_state": {"method": "r²SCAN", "program": "our DFT code", "energy_above_hull_meV_per_atom": 0, "magnetic_order": "none"}, "notes_on_the_results": {"notes": ["As the Fermi level rises through the gap, the defect's charge goes from +1 to 0, then −1. (+1/0) lies 2.21 eV above the valence-band top and 2.55 eV below the conduction-band bottom. (0/−1) lies 2.64 eV above the valence-band top and 2.12 eV below the conduction-band bottom.", "Counting from the valence-band top, the study from r²SCAN's energies, in the same gap, has (+1/0) unsettled at 1.53 eV; (0/−1) at 3.10 eV. That study's energy at a charge of 0 isn't plain r²SCAN's, whose self-interaction tends to spread a carrier. The trapped hole's energy is taken from its orbital, as calculated in the same structure without that carrier.", "At a charge of −1, it has 3 O at 2.16 to 2.25 Å, where Te had 3 O at 1.86 Å, and lies 0.7 Å off the site, and 2 O atoms have moved 1.4 to 1.6 Å off their sites. At a charge of 0, with one unpaired electron and 90% of the atoms' spin on two O and one Te, it has 4 O at 2.13 to 2.56 Å, where Te had 3 O at 1.86 Å, and lies 0.7 Å off the site, and 2 O atoms have moved 1.3 to 1.7 Å off their sites. At a charge of +1, it has 3 O at 2.11 to 2.52 Å, where Te had 3 O at 1.86 Å (of which 1 O is now 2.57 Å away), and lies 0.7 Å off the site, and one O atom has moved 1.8 Å off its site.", "At a charge of +1, HSE06 leaves a force of 1.1 eV/Å, net of any in the perfect cell, on an atom, so that state might gain up to some tenths of an eV by relaxing. With self-interaction taken out, the study in r²SCAN traps a hole 3.10 eV from the valence-band top, at a charge of 0. Methods can differ by half an eV or more on such a carrier, even on one structure.", "HSE06 often makes so wide a gap too narrow, by a few tenths of an eV or, in the widest, by over 2 eV, so levels may lie further from one edge or both than is given, and one just inside the true gap may be missed.", "Another form of this crystal is 3 meV per atom lower, so this one may be unstable to a distortion that this supercell can't hold."]}, "run_times": {"this_property": ["Our DFT code, r²SCAN single point (12 atoms, 4×4×4 k-mesh): 8 s on 4 vCPUs (AMD EPYC).", "Our DFT code, HSE06 single point with band energies (12 atoms, 3×3×3 k-mesh, bands at 3 k-points): 43 s on 16 vCPUs (AMD EPYC).", "Our DFT code, r²SCAN single point with band energies (12 atoms, 81 k-points, bands at 4 k-points): 9 s on 4 vCPUs (AMD EPYC).", "Our DFT code, r²SCAN DFPT Γ-point phonons, permittivity and Born charges with their ground state (12 atoms, 4×4×4 k-mesh, further k-points of its own for the field's response): 24 s on 16 vCPUs (AMD EPYC).", "pydefect, finite-size charge corrections, 29 runs: 2 to 5 s each on 4 vCPUs (AMD EPYC), summing to 78 s.", "Its runs, timed or not, include those on the perfect crystal, and the semilocal search for the defect's structures."]}}